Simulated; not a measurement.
{"formula": "CaTaNb2O8", "space_group": "Cmmm", "property": "relaxed structure and formation energy", "method": {"name": "r²SCAN", "program": "dft", "known_error": "On oxides and halides in our tests, it missed measured formation enthalpies by 0.07 eV per atom and volumes by 1% on average. Its competing phases and elements may have used any of our builds. Put on one zero, their energies agreed within 0.13 meV per atom in nine of ten, but about one magnetic run in fifty ended in another state."}, "notes": ["A learned potential took the relaxation's first steps, and DFT finished it. No distortion of lower symmetry was looked for, except any that an order of spins or orbitals brings, so the crystal may be unstable against one.", "The values with spin–orbit coupling rest on a further run, with no atom moved and the spins started along c. All the others leave it out.", "The hull is built from a list of measured and predicted phases of these elements, in the same method. Most of those were relaxed by a learned potential and then loosely by DFT, which in a few left the potential's cell as it was.", "In our tests the cohesive energies of 22 transition metals missed by 0.4 eV per atom on average, and a compound carries its elements' errors in proportion.", "A label such as O1 counts that element's sites, in the structure's order.", "The formation energy is relative to fcc Ca, bcc Ta, bcc Nb and O₂ molecules.", "Our list of phases has no other structure of this formula, so none was compared.", "Without a U, r²SCAN can turn an insulating oxide or halide with moments into a metal.", "r²SCAN can give a metal moments that are too large, or that the real one lacks, and can choose the wrong order."], "caution": "Some of these results are doubtful; see the notes after them.", "structure": {"cell": {"a": 6.715, "b": 6.934, "c": 6.393}, "sites": [["Ca", "2a", 0, 0, 0], ["Ta", "2d", 0, 0, 0.5], ["Nb", "4l", 0, 0.5, 0.2523], ["O", "4i", 0, 0.3267, 0], ["O", "4j", 0, 0.2904, 0.5], ["O", "8o", 0.2082, 0, 0.2829]], "relaxed_in": "r²SCAN", "before_relaxation": {"source": "a calculated one from the Alexandria database", "space_group": "Cmmm", "cell": {"a": 6.803, "b": 7.027, "c": 6.45}, "sites": [["Ca", "2a", 0, 0, 0], ["Ta", "2d", 0, 0, 0.5], ["Nb", "4l", 0, 0.5, 0.2531], ["O", "4i", 0, 0.3263, 0], ["O", "4j", 0, 0.2903, 0.5], ["O", "8o", 0.2072, 0, 0.2833]]}}, "values": {"formation_energy_eV_per_atom": -3.022, "energy_above_hull_meV_per_atom": 83, "cohesive_energy_eV_per_atom": 6.82, "band_gap_eV": 0.0, "states_at_fermi_level_per_eV_per_atom": 0.03, "unenhanced_sommerfeld_coefficient_mJ_per_K2_per_mol_of_atoms": 0.07, "density_g_per_cm3": 5.97, "volume_Å3_per_atom": 12.4, "magnetic_order": "ferromagnetic", "kind_of_order_is_decided_in_this_method": false, "net_moment_μB_per_formula_unit": 1.0, "formation_energy_with_spin_orbit_eV_per_atom": -3.021, "band_gap_with_spin_orbit_eV": 0.0, "states_at_fermi_level_with_spin_orbit_per_eV_per_atom": 0.03, "dimensions_of_bonding": 3, "is_polar": false, "nearest_neighbours_Å": {"Nb–O": 1.97, "Ta–O": 1.97, "Ca–O": 2.27}, "neighbours": {"Ca": "6 O (2 at 2.27 and 4 at 2.29 Å) [CaO₆ octahedron, angles 75 to 105°]", "Ta": "6 O (4 at 1.97 and 2 at 2.01 Å) [TaO₆ octahedron]", "Nb": "6 O (2 at 1.97, 2 at 2.01 and 2 at 2.15 Å) [NbO₆ octahedron, angles 73 to 101°]", "O1": "2 Nb at 2.01 Å (107° apart) and 1 Ca at 2.27 Å", "O2": "1 Ta at 2.01 Å and 2 Nb at 2.15 Å", "O3": "1 Nb at 1.97 Å, 1 Ta at 1.97 Å (Nb–O–Ta 141°) and 1 Ca at 2.29 Å"}, "shortest_distances_of_other_pairs_Å": {"Nb–Nb": 3.17, "Ca–Ta": 3.2, "Ta–Nb": 3.71, "Ca–Nb": 3.72}, "lowest_mixture_of_other_formulas": [{"formula": "CaNb2O6", "space_group": "Pbcn", "share_of_atoms": 0.375, "formation_energy_eV_per_atom": -3.127, "structure_is_from": "the Materials Project"}, {"formula": "CaTa2O6", "space_group": "Pnma", "share_of_atoms": 0.375, "formation_energy_eV_per_atom": -3.29, "structure_is_from": "the Materials Project"}, {"formula": "NbO2", "space_group": "I4_1/a", "share_of_atoms": 0.25, "formation_energy_eV_per_atom": -2.793, "structure_is_from": "the Materials Project"}], "energy_above_that_mixture_meV_per_atom": 83}, "notes_on_the_results": {"notes": ["The states at the Fermi level are averaged over about 0.1 eV. Its bands overlap so little that this average may be what gives it most of them, so they and the Sommerfeld coefficient are only rough.", "Through its 6 O, Ca shares edges with 2 Ta, and corners with 8 Nb. Through its 6 O, Ta shares edges with 2 Ca, and corners with 8 Nb. Through its 6 O, Nb shares edges with 2 Nb, and corners with 4 Ca and 4 Ta.", "The magnetic order is undecided, since the lowest states are too close to rank with confidence.", "Any gap is under 0.05 eV, as the valence and conduction bands touch or nearly do.", "With spin–orbit coupling any gap is at most 0.04 eV."]}, "run_times": {"relaxation_and_ground_state": ["The learned potential PET-MAD, first guess at the structure, which DFT may not use (12 atoms): 11 s on 4 vCPUs (Intel Xeon).", "r²SCAN single point, 7 runs (12 atoms): from 9 s (192 k-points, light settings) to 32 s (192 k-points, spin-polarised, light settings) on 4 vCPUs, summing to 1.9 min.", "r²SCAN single point, 8 runs (spin-polarised): from 8 s (24 atoms, 96 k-points, light settings) to 20 s (24 atoms, 300 k-points) on 16 vCPUs (AMD EPYC), summing to 99 s.", "r²SCAN relaxation, 2 runs (spin-polarised): 17 s (12 atoms, 256 k-points, 8 steps) and 45 s (24 atoms, 300 k-points, 4 steps) on 16 vCPUs (AMD EPYC).", "r²SCAN single point with band energies, 4 runs (12 atoms, 600 k-points, spin-polarised): from 14 s (bands at 24 k-points) to 32 s (bands at 791 k-points) on 16 vCPUs (AMD EPYC), summing to 91 s.", "r²SCAN single point with density of states (12 atoms, 180 k-points, 1,440-point k-mesh for the density of states, spin-polarised): 21 s on 16 vCPUs (AMD EPYC).", "r²SCAN+SOC single point with density of states (12 atoms, 180 k-points, 1,440-point k-mesh for the density of states): 2.0 min on 16 vCPUs (AMD EPYC).", "r²SCAN+SOC single point with band energies (12 atoms, 180 k-points, bands at 16 k-points): 13 s on 16 vCPUs (AMD EPYC).", "Together these used 1.9 vCPU-hours."]}}